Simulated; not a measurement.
{"material": "amorphous Ga₀.₅Si₀.₅O₁.₀₇N₀.₄₆ on InSb", "family": "amorphous insulators on silicon, germanium and other cubic channels", "design": {"channel": "InSb", "host": "Si", "guest": "Ga", "share": 0.5, "nitrogen": 0.3}, "what": "one periodic stack of amorphous Ga₀.₅Si₀.₅O₁.₀₇N₀.₄₆ and InSb(001), with two interfaces", "formula": "Ga43In48N43O98Sb40Si43", "method": "A stack is periodic, with two abrupt interfaces on InSb(001), and has no native oxide, interlayer, hydrogen or fixed charge. Both of the channel's faces end in In. The insulator has just enough extra anions to take the electrons of the faces' cut bonds. The insulator was melted and quenched between the faces by the learned potential PET-MAD, with every mass set to 25 u, under restraints that keep the channel whole, its back bonds free of anions, the anions apart and the film unpolarised. Then r²SCAN relaxed it for up to about eight steps at one k-point, with the channel's inner planes held, and lined up the two sides by the potentials at their atoms. The insulator's edges are medians over 6 cells of the glass alone, which PET-MAD quenched and r²SCAN relaxed. They are from PBE0 with 1/ε∞ of exact exchange, in one snapshot of PET-MAD's zero-point and 300 K vibrations. The channel's edges are HSE06's at r²SCAN's lattice, with the valence edge raised as spin–orbit coupling raises r²SCAN's. The code is our DFT code, but for the channel's lattice and spin–orbit shift and the glass's ε∞, which are VASP's.", "check_against_measurements": {"summary": "This method failed its check, against internal photoemission from one group on 12 channels and photoemission from seven groups on silicon. Between channels, a change in the insulator's conduction edge over the channel's valence edge was 0.68 eV off (root mean square), where 0.5 was allowed and predicting no change gives 0.70. A change of insulator was 0.69 eV off for electrons, against 0.64, and 0.87 for holes, against 0.92. Without silica, both were about twice as far off as predicting no change. Against internal photoemission, the conduction edges of insulators other than silica lay 0.5 eV too low on silicon, on average, and 0.5 eV too high on germanium. Barriers for holes were 0.7 eV too high on average, and Al₂O₃'s and HfO₂'s on silicon 0.9 to 2.3 eV too high. Nine of the alloy channels weren't compared, SiGe among them. The channel's gap, which the barrier for electrons subtracts, is unchecked, as are the density, the permittivity and the bonds.", "properties": {}}, "caveats": ["The potential feels no long-range field, and it sets where the ions near the interface end up, and so the interface's dipole. Melting eight pairs again in r²SCAN moved their mean barriers by up to 0.7 eV, and the standard errors leave that out.", "A stack has a gap if r²SCAN gives it over 0.3 eV at its one k-point. The others are averaged in, and the mean is unsound if they are the majority.", "By our own rule, a cell is partly crystallised if its cations' strongest Bragg peak is over half a perfect crystal's. Glassy ones have 0.15 to 0.4 of it, and some lie between.", "The hybrid's gaps of these glasses can miss those of real films by about 2 eV either way. Silica's is 9.9 eV against a measured 8.9 (Afanas'ev and Stesmans, 2000)."], "caution": "Some of these results are doubtful; see the notes after them.", "this_stack": {"electron_barrier_ev": 2.427, "hole_barrier_ev": 2.847, "r2scan_gap_at_one_k_point_ev": 0.964}, "mean_of_all_stacks": {"electron_barrier_ev": 2.907, "hole_barrier_ev": 2.369, "percent_with_a_gap": 80.0}, "partly_crystallised": false, "strongest_bragg_peak_of_the_cations": 0.128, "mean_atom_of_the_channel_faces": {"bonds_to_insulator_anions": 2.0, "bonds_to_insulator_cations": 0.188, "bonds_along_the_face": 0.0, "share_with_under_four_bonds": 0.188}, "largest_force_left_ev_angstrom": 0.054, "quench_ps": 14.4, "structure_from_learned_potential": {"lattice_angstrom": [[13.113, 0.0, 0.0], [0.0, 13.113, 0.0], [0.0, 0.0, 36.146]], "sites_fractional": [["In", 0.0279, 0.0269, 0.4555], ["In", 0.2548, 0.2327, 0.4449], ["In", 0.0356, 0.5055, 0.4667], ["In", 0.2773, 0.763, 0.4356], ["In", 0.5272, 0.0329, 0.458], ["In", 0.7366, 0.2164, 0.4501], ["In", 0.4981, 0.5276, 0.4508], ["In", 0.7171, 0.7276, 0.4569], ["Sb", 0.1305, 0.3807, 0.4102], ["Sb", 0.3858, 0.1094, 0.4049], ["Sb", 0.1173, 0.878, 0.4068], ["Sb", 0.3922, 0.6299, 0.3944], ["Sb", 0.6172, 0.3715, 0.4123], ["Sb", 0.8865, 0.12, 0.406], ["Sb", 0.6252, 0.8797, 0.4113], ["Sb", 0.8831, 0.6209, 0.4159], ["In", 0.0034, 0.2553, 0.3633], ["In", 0.2473, 0.9947, 0.3614], ["In", 0.9906, 0.7433, 0.3638], ["In", 0.2486, 0.4987, 0.3612], ["In", 0.5015, 0.2525, 0.3629], ["In", 0.753, 0.9973, 0.3637], ["In", 0.5179, 0.7678, 0.3586], ["In", 0.7529, 0.4991, 0.3677], ["Sb", 0.125, 0.125, 0.3174], ["Sb", 0.375, 0.375, 0.3174], ["Sb", 0.125, 0.625, 0.3174], ["Sb", 0.375, 0.875, 0.3174], ["Sb", 0.625, 0.125, 0.3174], ["Sb", 0.875, 0.375, 0.3174], ["Sb", 0.625, 0.625, 0.3174], ["Sb", 0.875, 0.875, 0.3174], ["In", 0.0, 0.0, 0.2721], ["In", 0.25, 0.25, 0.2721], ["In", 0.0, 0.5, 0.2721], ["In", 0.25, 0.75, 0.2721], ["In", 0.5, 0.0, 0.2721], ["In", 0.75, 0.25, 0.2721], ["In", 0.5, 0.5, 0.2721], ["In", 0.75, 0.75, 0.2721], ["Sb", 0.125, 0.375, 0.2267], ["Sb", 0.375, 0.125, 0.2267], ["Sb", 0.125, 0.875, 0.2267], ["Sb", 0.375, 0.625, 0.2267], ["Sb", 0.625, 0.375, 0.2267], ["Sb", 0.875, 0.125, 0.2267], ["Sb", 0.625, 0.875, 0.2267], ["Sb", 0.875, 0.625, 0.2267], ["In", 0.0, 0.25, 0.1814], ["In", 0.25, 0.0, 0.1814], ["In", 0.0, 0.75, 0.1814], ["In", 0.25, 0.5, 0.1814], ["In", 0.5, 0.25, 0.1814], ["In", 0.75, 0.0, 0.1814], ["In", 0.5, 0.75, 0.1814], ["In", 0.75, 0.5, 0.1814], ["Sb", 0.125, 0.125, 0.136], ["Sb", 0.375, 0.375, 0.136], ["Sb", 0.125, 0.625, 0.136], ["Sb", 0.375, 0.875, 0.136], ["Sb", 0.625, 0.125, 0.136], ["Sb", 0.875, 0.375, 0.136], ["Sb", 0.625, 0.625, 0.136], ["Sb", 0.875, 0.875, 0.136], ["In", 0.9955, 0.0003, 0.0913], ["In", 0.2521, 0.2545, 0.0906], ["In", 0.9896, 0.5123, 0.0921], ["In", 0.2638, 0.736, 0.0913], ["In", 0.4968, 0.0021, 0.0891], ["In", 0.7422, 0.2558, 0.0898], ["In", 0.5021, 0.4984, 0.0887], ["In", 0.7479, 0.7522, 0.0898], ["Sb", 0.1242, 0.3912, 0.049], ["Sb", 0.4008, 0.1527, 0.0427], ["Sb", 0.1431, 0.88, 0.0552], ["Sb", 0.3949, 0.6344, 0.0398], ["Sb", 0.6132, 0.3674, 0.0396], ["Sb", 0.8595, 0.1188, 0.0474], ["Sb", 0.619, 0.8764, 0.0416], ["Sb", 0.8896, 0.6504, 0.0438], ["In", 0.0198, 0.229, 0.0183], ["In", 0.231, 0.0526, 0.0179], ["In", 0.0378, 0.783, 0.9984], ["In", 0.2807, 0.4816, 0.0054], ["In", 0.5226, 0.2192, 0.9766], ["In", 0.7203, 0.0212, 0.996], ["In", 0.5039, 0.7844, 0.9825], ["In", 0.7673, 0.4968, 0.0146], ["N", 0.017, 0.9619, 0.5079], ["O", 0.259, 0.8406, 0.7906], ["N", 0.3918, 0.3511, 0.785], ["Ga", 0.689, 0.8875, 0.9151], ["Si", 0.8816, 0.7889, 0.6094], ["O", 0.5545, 0.7556, 0.7446], ["O", 0.5536, 0.4434, 0.7473], ["O", 0.8352, 0.321, 0.4706], ["O", 0.0208, 0.7466, 0.8863], ["Ga", 0.9452, 0.0554, 0.5385], ["Ga", 0.6449, 0.6519, 0.9009], ["O", 0.4483, 0.7978, 0.5435], ["Si", 0.8912, 0.8979, 0.9426], ["N", 0.3152, 0.3969, 0.8758], ["Si", 0.1889, 0.9086, 0.8212], ["Si", 0.1634, 0.6552, 0.5417], ["O", 0.2713, 0.6986, 0.8572], ["Ga", 0.6664, 0.5141, 0.7787], ["Ga", 0.8497, 0.0271, 0.8774], ["O", 0.4439, 0.2026, 0.6382], ["O", 0.0931, 0.3879, 0.6736], ["O", 0.5532, 0.8859, 0.9321], ["O", 0.3213, 0.0879, 0.5952], ["O", 0.5575, 0.3944, 0.5817], ["Ga", 0.6081, 0.4327, 0.8949], ["O", 0.4926, 0.4612, 0.9267], ["O", 0.3253, 0.6944, 0.7126], ["N", 0.6515, 0.0042, 0.5473], ["Ga", 0.3139, 0.2956, 0.528], ["O", 0.25, 0.8951, 0.86], ["O", 0.8716, 0.5103, 0.4921], ["O", 0.6485, 0.0335, 0.6223], ["O", 0.2117, 0.1108, 0.5357], ["Si", 0.0331, 0.9736, 0.6135], ["Si", 0.4614, 0.9169, 0.9028], ["N", 0.667, 0.7716, 0.5206], ["N", 0.0133, 0.8353, 0.6158], ["O", 0.8837, 0.3996, 0.8992], ["O", 0.6151, 0.0613, 0.8157], ["N", 0.2006, 0.7622, 0.6559], ["N", 0.7016, 0.1883, 0.5932], ["Si", 0.0545, 0.556, 0.8253], ["O", 0.9074, 0.5927, 0.9138], ["O", 0.7158, 0.4395, 0.6978], ["Ga", 0.2136, 0.4228, 0.6933], ["Ga", 0.4111, 0.5434, 0.6517], ["N", 0.2932, 0.6439, 0.5402], ["Si", 0.6218, 0.0916, 0.5786], ["Ga", 0.2259, 0.5407, 0.6053], ["Si", 0.3778, 0.0005, 0.6945], ["Ga", 0.576, 0.4855, 0.6999], ["O", 0.9649, 0.4841, 0.8416], ["N", 0.1227, 0.6266, 0.7164], ["Ga", 0.4233, 0.4303, 0.5732], ["O", 0.0766, 0.343, 0.8804], ["Ga", 0.7456, 0.3135, 0.5782], ["Si", 0.9745, 0.4112, 0.6675], ["N", 0.5212, 0.4195, 0.6566], ["Ga", 0.5645, 0.1469, 0.7055], ["Ga", 0.943, 0.1592, 0.6574], ["Si", 0.1006, 0.7392, 0.6266], ["N", 0.8819, 0.7424, 0.5144], ["O", 0.8806, 0.8153, 0.8365], ["O", 0.7233, 0.2356, 0.8368], ["Ga", 0.9941, 0.5695, 0.6033], ["O", 0.6662, 0.2068, 0.6707], ["Si", 0.2418, 0.0233, 0.5644], ["N", 0.3695, 0.5349, 0.6028], ["Si", 0.1646, 0.5581, 0.7567], ["N", 0.732, 0.4034, 0.6195], ["Si", 0.5316, 0.8082, 0.7888], ["N", 0.6636, 0.7941, 0.7965], ["Si", 0.2934, 0.9037, 0.9483], ["N", 0.3665, 0.9902, 0.9221], ["O", 0.6421, 0.3092, 0.9181], ["Si", 0.0043, 0.6246, 0.6947], ["O", 0.2502, 0.2493, 0.7456], ["Si", 0.224, 0.0792, 0.6312], ["Si", 0.2917, 0.5414, 0.5105], ["O", 0.5089, 0.5773, 0.5434], ["Si", 0.8067, 0.7619, 0.6853], ["N", 0.9055, 0.2944, 0.671], ["Ga", 0.456, 0.7452, 0.7054], ["O", 0.7468, 0.803, 0.7221], ["O", 0.8731, 0.0924, 0.8331], ["O", 0.7419, 0.6547, 0.6734], ["N", 0.5537, 0.3533, 0.8521], ["O", 0.0683, 0.5244, 0.7817], ["O", 0.0171, 0.6737, 0.821], ["Ga", 0.3421, 0.9696, 0.7819], ["N", 0.8307, 0.1636, 0.897], ["O", 0.819, 0.4641, 0.9637], ["O", 0.8187, 0.364, 0.5426], ["Si", 0.7867, 0.8223, 0.5305], ["O", 0.2979, 0.9319, 0.5441], ["O", 0.6321, 0.5661, 0.6184], ["O", 0.4112, 0.8078, 0.8914], ["O", 0.3604, 0.2433, 0.4864], ["Ga", 0.8009, 0.5517, 0.7101], ["Ga", 0.2779, 0.5462, 0.8698], ["N", 0.1146, 0.137, 0.9889], ["Ga", 0.7254, 0.1898, 0.9273], ["N", 0.1545, 0.5385, 0.5131], ["Si", 0.6164, 0.0283, 0.8581], ["N", 0.9745, 0.9208, 0.9775], ["O", 0.3349, 0.0395, 0.7346], ["Si", 0.7154, 0.136, 0.6369], ["O", 0.6083, 0.1212, 0.8874], ["Si", 0.3795, 0.8741, 0.517], ["Si", 0.4913, 0.6161, 0.8327], ["Si", 0.5388, 0.0454, 0.7811], ["Ga", 0.3685, 0.367, 0.9232], ["Si", 0.8375, 0.4943, 0.9215], ["O", 0.3452, 0.4384, 0.5293], ["Ga", 0.7719, 0.5615, 0.6019], ["Ga", 0.8762, 0.6047, 0.5313], ["O", 0.3902, 0.5407, 0.8318], ["O", 0.9814, 0.5314, 0.5543], ["O", 0.4344, 0.1145, 0.7883], ["O", 0.3459, 0.5524, 0.4711], ["N", 0.5044, 0.609, 0.686], ["N", 0.7191, 0.9528, 0.8679], ["O", 0.9353, 0.9497, 0.9047], ["O", 0.0747, 0.8662, 0.8274], ["O", 0.2582, 0.5584, 0.6652], ["Ga", 0.3626, 0.1751, 0.7501], ["N", 0.8108, 0.8509, 0.5758], ["Si", 0.2885, 0.7973, 0.8833], ["O", 0.0019, 0.3766, 0.5065], ["O", 0.717, 0.5256, 0.9047], ["Si", 0.9955, 0.7777, 0.8433], ["Ga", 0.2317, 0.3173, 0.6133], ["O", 0.5853, 0.2761, 0.7832], ["Ga", 0.3103, 0.716, 0.8057], ["Ga", 0.5407, 0.2419, 0.8887], ["N", 0.1602, 0.9971, 0.6004], ["N", 0.1572, 0.4225, 0.5915], ["O", 0.7079, 0.7644, 0.8877], ["Ga", 0.7198, 0.9031, 0.6119], ["N", 0.878, 0.6581, 0.6043], ["O", 0.5895, 0.8594, 0.5949], ["O", 0.111, 0.7486, 0.521], ["N", 0.6634, 0.0949, 0.4767], ["O", 0.8225, 0.0951, 0.6503], ["O", 0.5552, 0.8006, 0.6622], ["Si", 0.4121, 0.1822, 0.5965], ["Si", 0.9713, 0.6959, 0.9231], ["N", 0.6639, 0.1526, 0.9713], ["Ga", 0.2895, 0.8714, 0.653], ["O", 0.1254, 0.1574, 0.4729], ["N", 0.8085, 0.8355, 0.6471], ["O", 0.0187, 0.1748, 0.5382], ["Ga", 0.0918, 0.4261, 0.544], ["Ga", 0.6274, 0.63, 0.5268], ["O", 0.3852, 0.8742, 0.6961], ["O", 0.1506, 0.5396, 0.852], ["O", 0.6052, 0.0764, 0.7454], ["Ga", 0.3351, 0.1259, 0.9078], ["Ga", 0.4325, 0.3076, 0.6705], ["O", 0.5052, 0.1309, 0.5739], ["O", 0.3404, 0.5906, 0.916], ["Ga", 0.5764, 0.8767, 0.5393], ["N", 0.7243, 0.6117, 0.7487], ["Si", 0.6513, 0.3189, 0.8184], ["O", 0.0291, 0.0502, 0.6511], ["O", 0.2406, 0.6249, 0.7807], ["N", 0.2755, 0.0117, 0.6652], ["Si", 0.7313, 0.0361, 0.5109], ["O", 0.3034, 0.3609, 0.6599], ["Ga", 0.0654, 0.0201, 0.9687], ["Si", 0.1234, 0.1856, 0.5173], ["O", 0.0427, 0.6462, 0.6512], ["O", 0.4763, 0.9489, 0.5056], ["O", 0.9148, 0.2915, 0.8406], ["O", 0.9497, 0.4538, 0.6263], ["Ga", 0.999, 0.8251, 0.513], ["N", 0.9344, 0.5134, 0.6972], ["O", 0.4839, 0.051, 0.6835], ["N", 0.2268, 0.4485, 0.7428], ["O", 0.9173, 0.7162, 0.7006], ["N", 0.4321, 0.2307, 0.9238], ["Si", 0.8762, 0.3863, 0.504], ["O", 0.7445, 0.573, 0.5509], ["O", 0.6214, 0.6051, 0.4754], ["O", 0.3146, 0.3769, 0.9684], ["O", 0.2013, 0.966, 0.9672], ["O", 0.5114, 0.9636, 0.8658], ["O", 0.8834, 0.7733, 0.9383], ["Si", 0.4971, 0.8194, 0.6214], ["Si", 0.2258, 0.6676, 0.6892], ["N", 0.5285, 0.6041, 0.878], ["Ga", 0.4166, 0.6607, 0.5667], ["O", 0.2403, 0.1806, 0.8801], ["O", 0.1881, 0.1955, 0.6328], ["Si", 0.9675, 0.3792, 0.8655], ["Ga", 0.4121, 0.3941, 0.8348], ["Si", 0.4617, 0.5839, 0.9181], ["O", 0.2015, 0.3388, 0.8111], ["O", 0.8233, 0.1093, 0.5234], ["O", 0.3947, 0.8828, 0.6193], ["Ga", 0.6052, 0.6663, 0.6543], ["O", 0.585, 0.5708, 0.8113], ["O", 0.1724, 0.2998, 0.5245], ["O", 0.7209, 0.4115, 0.8041], ["N", 0.7705, 0.9341, 0.952], ["Si", 0.6035, 0.4398, 0.6195], ["N", 0.3547, 0.2892, 0.579], ["Ga", 0.7674, 0.3373, 0.6663], ["Si", 0.8383, 0.2002, 0.851], ["O", 0.4766, 0.7009, 0.6116], ["N", 0.4814, 0.9259, 0.7823], ["O", 0.9472, 0.0175, 0.587], ["Si", 0.6856, 0.7368, 0.7536], ["Si", 0.2604, 0.3495, 0.7726], ["Ga", 0.2004, 0.3078, 0.8615], ["O", 0.0521, 0.6799, 0.9564], ["O", 0.3252, 0.8303, 0.4816], ["O", 0.7844, 0.9227, 0.5022], ["O", 0.3649, 0.8535, 0.9795], ["N", 0.4702, 0.2571, 0.7198], ["Si", 0.498, 0.3342, 0.7591], ["N", 0.1308, 0.6519, 0.5902], ["O", 0.2391, 0.8124, 0.924], ["N", 0.4532, 0.7276, 0.8122], ["Ga", 0.7449, 0.8296, 0.8383], ["O", 0.537, 0.6565, 0.9452], ["O", 0.2238, 0.0175, 0.8043]]}, "structure_after_r2scan": {"lattice_angstrom": [[13.113, 0.0, 0.0], [0.0, 13.113, 0.0], [0.0, 0.0, 36.146]], "sites_fractional": [["In", 0.0334, 0.0129, 0.4547], ["In", 0.2533, 0.2262, 0.4445], ["In", 0.0269, 0.5024, 0.4667], ["In", 0.283, 0.7235, 0.443], ["In", 0.5213, 0.0216, 0.4581], ["In", 0.7348, 0.2051, 0.4521], ["In", 0.5005, 0.5277, 0.4487], ["In", 0.7254, 0.7178, 0.4599], ["Sb", 0.1294, 0.377, 0.4116], ["Sb", 0.3838, 0.103, 0.4047], ["Sb", 0.1288, 0.8575, 0.4109], ["Sb", 0.398, 0.6245, 0.3909], ["Sb", 0.6164, 0.362, 0.4143], ["Sb", 0.8886, 0.1148, 0.4079], ["Sb", 0.6315, 0.8723, 0.4138], ["Sb", 0.8825, 0.6162, 0.4153], ["In", 0.0012, 0.2528, 0.364], ["In", 0.2422, 0.9869, 0.3626], ["In", 0.992, 0.7447, 0.3645], ["In", 0.2451, 0.4942, 0.3614], ["In", 0.4984, 0.2499, 0.3632], ["In", 0.7535, 0.9963, 0.3645], ["In", 0.5222, 0.7723, 0.3587], ["In", 0.7482, 0.4928, 0.368], ["Sb", 0.125, 0.125, 0.3174], ["Sb", 0.375, 0.375, 0.3174], ["Sb", 0.125, 0.625, 0.3174], ["Sb", 0.375, 0.875, 0.3174], ["Sb", 0.625, 0.125, 0.3174], ["Sb", 0.875, 0.375, 0.3174], ["Sb", 0.625, 0.625, 0.3174], ["Sb", 0.875, 0.875, 0.3174], ["In", 0.0, 0.0, 0.2721], ["In", 0.25, 0.25, 0.2721], ["In", 0.0, 0.5, 0.2721], ["In", 0.25, 0.75, 0.2721], ["In", 0.5, 0.0, 0.2721], ["In", 0.75, 0.25, 0.2721], ["In", 0.5, 0.5, 0.2721], ["In", 0.75, 0.75, 0.2721], ["Sb", 0.125, 0.375, 0.2267], ["Sb", 0.375, 0.125, 0.2267], ["Sb", 0.125, 0.875, 0.2267], ["Sb", 0.375, 0.625, 0.2267], ["Sb", 0.625, 0.375, 0.2267], ["Sb", 0.875, 0.125, 0.2267], ["Sb", 0.625, 0.875, 0.2267], ["Sb", 0.875, 0.625, 0.2267], ["In", 0.0, 0.25, 0.1814], ["In", 0.25, 0.0, 0.1814], ["In", 0.0, 0.75, 0.1814], ["In", 0.25, 0.5, 0.1814], ["In", 0.5, 0.25, 0.1814], ["In", 0.75, 0.0, 0.1814], ["In", 0.5, 0.75, 0.1814], ["In", 0.75, 0.5, 0.1814], ["Sb", 0.125, 0.125, 0.136], ["Sb", 0.375, 0.375, 0.136], ["Sb", 0.125, 0.625, 0.136], ["Sb", 0.375, 0.875, 0.136], ["Sb", 0.625, 0.125, 0.136], ["Sb", 0.875, 0.375, 0.136], ["Sb", 0.625, 0.625, 0.136], ["Sb", 0.875, 0.875, 0.136], ["In", 0.9947, 0.001, 0.0913], ["In", 0.2471, 0.2596, 0.0905], ["In", 0.9879, 0.5143, 0.0921], ["In", 0.2624, 0.7389, 0.0913], ["In", 0.4959, 0.0025, 0.0889], ["In", 0.741, 0.2574, 0.0897], ["In", 0.501, 0.5, 0.088], ["In", 0.745, 0.7552, 0.0895], ["Sb", 0.1204, 0.3953, 0.0477], ["Sb", 0.3977, 0.156, 0.0434], ["Sb", 0.1406, 0.8806, 0.054], ["Sb", 0.3929, 0.6386, 0.0392], ["Sb", 0.6103, 0.3674, 0.0387], ["Sb", 0.8594, 0.1211, 0.047], ["Sb", 0.6187, 0.8801, 0.0412], ["Sb", 0.887, 0.6524, 0.0436], ["In", 0.0165, 0.2346, 0.0159], ["In", 0.2282, 0.0552, 0.0184], ["In", 0.0297, 0.7823, 0.9983], ["In", 0.2751, 0.489, 0.0048], ["In", 0.5161, 0.2193, 0.9775], ["In", 0.7196, 0.0273, 0.9962], ["In", 0.4987, 0.7866, 0.9837], ["In", 0.7625, 0.5003, 0.014], ["N", 0.0048, 0.9545, 0.5071], ["O", 0.2546, 0.845, 0.792], ["N", 0.3861, 0.3539, 0.7859], ["Ga", 0.6834, 0.892, 0.9157], ["Si", 0.8752, 0.7862, 0.6102], ["O", 0.549, 0.7568, 0.7457], ["O", 0.5485, 0.4433, 0.7477], ["O", 0.8267, 0.317, 0.4715], ["O", 0.0168, 0.7535, 0.8859], ["Ga", 0.9375, 0.0513, 0.5373], ["Ga", 0.6388, 0.6565, 0.9019], ["O", 0.438, 0.7924, 0.5459], ["Si", 0.887, 0.9024, 0.9432], ["N", 0.3087, 0.401, 0.8765], ["Si", 0.1834, 0.9134, 0.822], ["Si", 0.1504, 0.6506, 0.5427], ["O", 0.265, 0.7032, 0.8583], ["Ga", 0.6587, 0.5157, 0.7791], ["Ga", 0.8444, 0.0322, 0.8782], ["O", 0.434, 0.2028, 0.6383], ["O", 0.0874, 0.391, 0.6738], ["O", 0.5479, 0.889, 0.933], ["O", 0.3141, 0.0877, 0.5952], ["O", 0.5535, 0.395, 0.5818], ["Ga", 0.6014, 0.4392, 0.8949], ["O", 0.4865, 0.4642, 0.9275], ["O", 0.321, 0.6943, 0.7112], ["N", 0.6429, 0.9985, 0.5493], ["Ga", 0.3076, 0.2949, 0.5274], ["O", 0.2409, 0.8991, 0.8615], ["O", 0.8613, 0.505, 0.4929], ["O", 0.6414, 0.0306, 0.6235], ["O", 0.2044, 0.1061, 0.5359], ["Si", 0.0261, 0.9725, 0.6136], ["Si", 0.4564, 0.9212, 0.9037], ["N", 0.6551, 0.7657, 0.5236], ["N", 0.0061, 0.8339, 0.6163], ["O", 0.8782, 0.4052, 0.8987], ["O", 0.6087, 0.0649, 0.8163], ["N", 0.1948, 0.7626, 0.6554], ["N", 0.692, 0.1865, 0.594], ["Si", 0.0502, 0.5608, 0.8255], ["O", 0.9025, 0.599, 0.9117], ["O", 0.7097, 0.4407, 0.6982], ["Ga", 0.2084, 0.4215, 0.6938], ["Ga", 0.4093, 0.5534, 0.6497], ["N", 0.2803, 0.6425, 0.5412], ["Si", 0.6136, 0.0884, 0.5798], ["Ga", 0.2177, 0.5369, 0.6066], ["Si", 0.3712, 0.0011, 0.6954], ["Ga", 0.5687, 0.4833, 0.7002], ["O", 0.9605, 0.4876, 0.8408], ["N", 0.119, 0.628, 0.7165], ["Ga", 0.4212, 0.4352, 0.5703], ["O", 0.0698, 0.3463, 0.8802], ["Ga", 0.735, 0.3128, 0.579], ["Si", 0.968, 0.4116, 0.6687], ["N", 0.5144, 0.4196, 0.6567], ["Ga", 0.5581, 0.1492, 0.7063], ["Ga", 0.9364, 0.1598, 0.6583], ["Si", 0.0933, 0.738, 0.6271], ["N", 0.8648, 0.7351, 0.5129], ["O", 0.8747, 0.8198, 0.8362], ["O", 0.716, 0.2404, 0.8382], ["Ga", 0.9877, 0.5675, 0.6037], ["O", 0.6601, 0.2067, 0.6712], ["Si", 0.2353, 0.0205, 0.5651], ["N", 0.361, 0.5308, 0.6021], ["Si", 0.1629, 0.562, 0.7569], ["N", 0.7249, 0.4038, 0.6202], ["Si", 0.5265, 0.811, 0.7898], ["N", 0.6583, 0.7968, 0.7974], ["Si", 0.2895, 0.9075, 0.9494], ["N", 0.3615, 0.9941, 0.9229], ["O", 0.6375, 0.3158, 0.9184], ["Si", 0.9994, 0.6252, 0.6958], ["O", 0.2456, 0.2533, 0.7456], ["Si", 0.2177, 0.0785, 0.6317], ["Si", 0.2804, 0.5433, 0.5103], ["O", 0.4977, 0.5737, 0.5451], ["Si", 0.8034, 0.7626, 0.6869], ["N", 0.8991, 0.2951, 0.6717], ["Ga", 0.4515, 0.7454, 0.7062], ["O", 0.7413, 0.8038, 0.7232], ["O", 0.8655, 0.0972, 0.8334], ["O", 0.7407, 0.654, 0.6751], ["N", 0.5462, 0.3576, 0.8528], ["O", 0.0668, 0.5293, 0.7821], ["O", 0.0114, 0.6781, 0.8209], ["Ga", 0.3376, 0.974, 0.7831], ["N", 0.8258, 0.1686, 0.8975], ["O", 0.8186, 0.4733, 0.9633], ["O", 0.8146, 0.3578, 0.5441], ["Si", 0.7741, 0.8163, 0.5321], ["O", 0.291, 0.9284, 0.545], ["O", 0.6252, 0.5678, 0.6199], ["O", 0.4056, 0.8129, 0.8916], ["O", 0.3566, 0.2406, 0.4865], ["Ga", 0.7961, 0.5511, 0.7118], ["Ga", 0.2722, 0.5499, 0.871], ["N", 0.1134, 0.1399, 0.9887], ["Ga", 0.7201, 0.1964, 0.9276], ["N", 0.1444, 0.5358, 0.5129], ["Si", 0.6107, 0.0328, 0.8588], ["N", 0.9704, 0.9228, 0.9782], ["O", 0.3266, 0.0406, 0.7353], ["Si", 0.7081, 0.1345, 0.6374], ["O", 0.6029, 0.1261, 0.888], ["Si", 0.3716, 0.8679, 0.5184], ["Si", 0.485, 0.619, 0.8333], ["Si", 0.5339, 0.0481, 0.7815], ["Ga", 0.3636, 0.3695, 0.9237], ["Si", 0.8331, 0.501, 0.9207], ["O", 0.3391, 0.4395, 0.5262], ["Ga", 0.7669, 0.5555, 0.6035], ["Ga", 0.8658, 0.5981, 0.5322], ["O", 0.383, 0.5451, 0.8329], ["O", 0.974, 0.5288, 0.5547], ["O", 0.4283, 0.1166, 0.7879], ["O", 0.3314, 0.5701, 0.4708], ["N", 0.5005, 0.6083, 0.6872], ["N", 0.7134, 0.9577, 0.8687], ["O", 0.9307, 0.9556, 0.9055], ["O", 0.0685, 0.8711, 0.8267], ["O", 0.2528, 0.5597, 0.6642], ["Ga", 0.3564, 0.1765, 0.7495], ["N", 0.8039, 0.847, 0.5766], ["Si", 0.2825, 0.8018, 0.8844], ["O", 0.9945, 0.3736, 0.5065], ["O", 0.7125, 0.5307, 0.9048], ["Si", 0.9898, 0.783, 0.8429], ["Ga", 0.2274, 0.3158, 0.613], ["O", 0.5787, 0.2779, 0.7844], ["Ga", 0.3051, 0.7202, 0.8073], ["Ga", 0.536, 0.2473, 0.8898], ["N", 0.1546, 0.9945, 0.6013], ["N", 0.15, 0.419, 0.5911], ["O", 0.7007, 0.769, 0.8879], ["Ga", 0.7124, 0.8993, 0.6127], ["N", 0.8713, 0.6554, 0.6043], ["O", 0.5833, 0.8489, 0.5967], ["O", 0.0931, 0.7414, 0.5222], ["N", 0.6532, 0.0889, 0.4784], ["O", 0.8164, 0.0959, 0.6503], ["O", 0.5494, 0.7962, 0.6636], ["Si", 0.4048, 0.1826, 0.5963], ["Si", 0.9669, 0.7009, 0.9223], ["N", 0.6596, 0.1576, 0.9716], ["Ga", 0.2835, 0.8722, 0.6536], ["O", 0.1245, 0.1487, 0.4719], ["N", 0.8024, 0.833, 0.6479], ["O", 0.0114, 0.1698, 0.5351], ["Ga", 0.0844, 0.4222, 0.5439], ["Ga", 0.6187, 0.6244, 0.5288], ["O", 0.3801, 0.875, 0.697], ["O", 0.1453, 0.5449, 0.8525], ["O", 0.6008, 0.0799, 0.746], ["Ga", 0.3302, 0.1297, 0.9088], ["Ga", 0.4255, 0.3085, 0.6704], ["O", 0.4977, 0.1282, 0.5745], ["O", 0.336, 0.5955, 0.9167], ["Ga", 0.5667, 0.871, 0.5415], ["N", 0.7188, 0.6132, 0.7498], ["Si", 0.6434, 0.3227, 0.8196], ["O", 0.0215, 0.0504, 0.6508], ["O", 0.2392, 0.63, 0.7803], ["N", 0.2696, 0.0123, 0.6659], ["Si", 0.7209, 0.0298, 0.5123], ["O", 0.2952, 0.3578, 0.6602], ["Ga", 0.0613, 0.0221, 0.9697], ["Si", 0.1186, 0.1802, 0.516], ["O", 0.0358, 0.6465, 0.6523], ["O", 0.4694, 0.9402, 0.5065], ["O", 0.9076, 0.2961, 0.8402], ["O", 0.9412, 0.4541, 0.6276], ["Ga", 0.9832, 0.819, 0.5123], ["N", 0.9293, 0.5142, 0.6984], ["O", 0.4768, 0.0535, 0.6848], ["N", 0.2234, 0.4517, 0.743], ["O", 0.9139, 0.7178, 0.7022], ["N", 0.4272, 0.2341, 0.9247], ["Si", 0.8685, 0.3817, 0.5049], ["O", 0.7352, 0.5664, 0.5527], ["O", 0.6201, 0.5993, 0.4773], ["O", 0.3078, 0.3816, 0.9686], ["O", 0.197, 0.9692, 0.968], ["O", 0.5059, 0.9683, 0.8666], ["O", 0.8794, 0.7778, 0.9381], ["Si", 0.4889, 0.815, 0.6233], ["Si", 0.2206, 0.6677, 0.6884], ["N", 0.5256, 0.6022, 0.8783], ["Ga", 0.4029, 0.6575, 0.5683], ["O", 0.2367, 0.1851, 0.8805], ["O", 0.181, 0.1945, 0.6325], ["Si", 0.9612, 0.3833, 0.865], ["Ga", 0.4056, 0.3986, 0.8356], ["Si", 0.4571, 0.5863, 0.9187], ["O", 0.1955, 0.3424, 0.8114], ["O", 0.8136, 0.1036, 0.5237], ["O", 0.3915, 0.8857, 0.6211], ["Ga", 0.6061, 0.6643, 0.6579], ["O", 0.5755, 0.5737, 0.8104], ["O", 0.1662, 0.2951, 0.5232], ["O", 0.7134, 0.4147, 0.8051], ["N", 0.7659, 0.9372, 0.9525], ["Si", 0.5967, 0.4403, 0.6203], ["N", 0.3498, 0.2899, 0.5779], ["Ga", 0.7611, 0.3373, 0.6673], ["Si", 0.8316, 0.2051, 0.8515], ["O", 0.4547, 0.6984, 0.6149], ["N", 0.4765, 0.9287, 0.7827], ["O", 0.9427, 0.0154, 0.586], ["Si", 0.6801, 0.738, 0.7549], ["Si", 0.2556, 0.3527, 0.7731], ["Ga", 0.1948, 0.3117, 0.862], ["O", 0.048, 0.6822, 0.9552], ["O", 0.3166, 0.8232, 0.4833], ["O", 0.7718, 0.9158, 0.5035], ["O", 0.3616, 0.8593, 0.9808], ["N", 0.4635, 0.2593, 0.7204], ["Si", 0.4919, 0.3353, 0.7601], ["N", 0.1212, 0.6477, 0.5913], ["O", 0.2358, 0.8151, 0.9255], ["N", 0.4478, 0.7317, 0.8135], ["Ga", 0.7389, 0.8345, 0.8393], ["O", 0.5332, 0.6605, 0.945], ["O", 0.2189, 0.0223, 0.8054]]}, "definitions": "The barrier for holes is the channel's valence edge less the insulator's, and that for electrons is the insulator's conduction edge less the channel's. By our own rule, the glass's valence edge passes over one filled level for every 20 anions, which in oxides usually puts it 0.2 to 0.7 eV under the highest, and with nitrogen can put it further. Its conduction edge passes over up to as many empty levels that are spread over fewer than ten atoms.", "notes_on_the_results": {"caveats": ["The channel has next to no gap in this calculation, and any that the real one has would lower the barrier for electrons."]}, "run_times": ["r²SCAN and HSE06 on the channel's crystal in our DFT code (8 atoms): 59 s on 16 vCPUs (AMD EPYC).", "melt, quench and vibrations of the glass with PET-MAD, 6 runs (126 atoms): 2,041 to 3,072 s each on 4 vCPUs (AMD EPYC).", "r²SCAN relaxation of the glass in our DFT code, 6 runs (126 atoms): 145 to 223 s each on 16 vCPUs (AMD EPYC).", "levels of the glass in our DFT code, once with HSE06 and twice with dielectric-dependent PBE0, 6 runs (126 atoms): 369 to 1,123 s each on 16 vCPUs (AMD EPYC, Intel Xeon).", "melt and quench of the insulator on the channel with PET-MAD, 10 runs (315 atoms): 824 to 2,307 s each on 16 vCPUs (AMD EPYC, Intel Xeon).", "r²SCAN relaxation of the stack in our DFT code, 10 runs (315 atoms): 440 to 1,023 s each on 16 vCPUs (AMD EPYC, Intel Xeon)."]}